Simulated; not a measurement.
{"formula": "ScGe", "space_group": "Cmcm", "property": "surface energy and work function", "of": {"face": "(0 1 0)", "termination": "Sc, with Ge at 0.47 Å beneath it as cut"}, "method": {"name": "r²SCAN on a slab", "program": "dft", "known_error": "In our r²SCAN tests, work functions were 0.2 eV too low on average and up to 0.7 (37 faces of 16 crystals), and five elements' mean surface energies within 21% of measurement; compounds' are untested."}, "notes": ["The surface stress is rough: in our test on one face of a metal, it went from 0.8 to 1.9 N/m with the mesh and the thickness.", "The cut breaks 26.5 Sc–Sc (3.58 Å) and 13.2 Sc–Ge (2.76 Å) bonds per nm², for the two new faces together.", "The slab is bare and stoichiometric. A learned potential (PET-OMat) chose its cut and starting positions, from which r²SCAN relaxed it. A reconstruction may have been missed, and no other thickness was tried."], "structure": {"cell": {"a": 4.013, "b": 10.085, "c": 3.767}, "sites": [["Sc", "4c", 0, 0.1364, 0.25], ["Ge", "4c", 0, 0.4102, 0.25]], "relaxed_in": "r²SCAN", "starting_structure": "a calculated one from the Materials Project", "slab": {"atoms": 12, "thickness_A": 15.1, "surface_cell": {"a": 3.77, "b": 4.01, "gamma": 90.0}}}, "values": {"surface_energy_J_per_m2": 1.08, "work_function_eV": 2.78, "tensile_surface_stress_averaged_over_directions_N_per_m": 0.8, "outer_atoms_move_out_from_slab_middle_A": {"Sc": -0.13}}, "ground_state": {"method": "r²SCAN", "program": "dft", "energy_above_hull_meV_per_atom": 0, "magnetic_order": "none"}, "run_times": {"this_property": ["The learned potential PET-OMat, screening and relaxations of candidate slabs, 3 runs (at most 112 atoms): from 20 s (1 face) to 62 s (13 faces) on 16 vCPUs (AMD EPYC), summing to 1.8 min.", "r²SCAN relaxation in a fixed cell, 3 runs (cell with vacuum): from 32 s (12 atoms, 90 k-points, 3 steps) to 2.0 min (24 atoms, 49 k-points, 4 steps) on 16 vCPUs (AMD EPYC), summing to 3.5 min.", "r²SCAN single point, 3 runs (cell with vacuum): from 19 s (12 atoms, 210 k-points) to 53 s (24 atoms, 100 k-points) on 16 vCPUs (AMD EPYC), summing to 99 s.", "r²SCAN single point, 3 runs (4 atoms): from 23 s (2,730 k-points) to 42 s (2,500 k-points) on 4 vCPUs, summing to 1.7 min.", "Together these used 1.9 vCPU-hours.", "These runs were for 3 cuts of its faces together."]}}